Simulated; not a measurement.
{"formula": "BaCuN", "space_group": "P4_2/mmc", "property": "Bader charges", "method": {"name": "r²SCAN, with Bader's analysis of the density", "program": "our DFT code", "known_error": "In our tests on over 100 crystals, our DFT code's and VASP's mean charges of an element differed by 0.01 e in the median, and by about 0.3 e at most, in perchlorates, where our DFT code's match a calculation with all the electrons."}, "notes": ["A Bader charge is not an oxidation state: in a salt it's usually smaller, and in an alloy it also counts how the atoms share the space.", "Our own script averages the atoms' charges, and gives any maximum of the density on a bond between two like atoms of a non-metal or metalloid to those atoms.", "Electrons between the atoms, as in an electride, count as an atom's unless the density has a maximum there."], "caution": "The crystal's structure or ground state is in some doubt; see the notes after the results.", "values": {"mean_charges_e": {"Ba": 1.3, "Cu": 0.25, "N": -1.55}, "mean_basin_volumes_Å3": {"Ba": 25.0, "Cu": 18.6, "N": 14.8}}, "structure": {"cell": {"a": 3.775, "c": 8.203}, "sites": [["Ba", "2e", 0, 0, 0.25], ["Cu", "2b", 0.5, 0.5, 0], ["N", "2c", 0, 0.5, 0]], "relaxed_in": "r²SCAN", "starting_structure": "a calculated one from the Alexandria database"}, "ground_state": {"method": "r²SCAN", "program": "our DFT code", "energy_above_hull_meV_per_atom": 99, "magnetic_order": "none"}, "notes_on_the_results": {"notes": ["The remaining notes are on the crystal's structure and ground state.", "The crystal lies 99 meV per atom above another structure of this formula, a measured one (COD 1005050) in space group C2/c.", "The ground state's bands, in r²SCAN, touch or overlap only slightly, and that functional can close a real gap."]}, "run_times": {"this_property": ["Our DFT code, r²SCAN single point with Bader charges (6 atoms, 726 k-points): 14 s on 4 vCPUs (Intel Xeon)."]}}